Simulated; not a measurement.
{"formula": "LaCuAu3", "space_group": "Cmcm", "property": "relaxed structure and formation energy", "method": {"name": "r²SCAN", "program": "dft", "known_error": "On alloys and other crystals with few anions or none in our tests, it missed measured formation enthalpies by 0.05 eV per atom and volumes by 1.5% on average. Its competing phases and elements may have used any of our builds. Put on one zero, their energies agreed within 0.13 meV per atom in nine of ten, but about one magnetic run in fifty ended in another state."}, "notes": ["A learned potential took the relaxation's first steps, and DFT finished it. No distortion of lower symmetry was looked for, except any that an order of spins or orbitals brings, so the crystal may be unstable against one.", "The values with spin–orbit coupling rest on a further run, with no atom moved. All the others leave it out.", "The hull is built from a list of measured and predicted phases of these elements, in the same method. Most of those were relaxed by a learned potential and then loosely by DFT, which in a few left the potential's cell as it was.", "In our tests the cohesive energies of 22 transition metals missed by 0.4 eV per atom on average, and a compound carries its elements' errors in proportion.", "The states at the Fermi level are averaged over about 0.1 eV.", "A label such as Au1 counts that element's sites, in the structure's order.", "The formation energy is relative to double hcp La, fcc Cu and fcc Au.", "Our list of phases has no other structure of this formula, so none was compared."], "structure": {"cell": {"a": 6.644, "b": 10.504, "c": 6.008}, "sites": [["La", "4c", 0, 0.2231, 0.25], ["Cu", "4c", 0, 0.9189, 0.25], ["Au", "4c", 0, 0.6824, 0.25], ["Au", "8e", 0.2847, 0, 0]], "relaxed_in": "r²SCAN", "before_relaxation": {"source": "a calculated one from the Alexandria database", "space_group": "Cmcm", "cell": {"a": 6.725, "b": 10.46, "c": 6.14}, "sites": [["La", "4c", 0, 0.2249, 0.25], ["Cu", "4c", 0, 0.9218, 0.25], ["Au", "4c", 0, 0.683, 0.25], ["Au", "8e", 0.2844, 0, 0]]}}, "values": {"formation_energy_eV_per_atom": -0.519, "energy_above_hull_meV_per_atom": 100, "cohesive_energy_eV_per_atom": 4.14, "band_gap_eV": 0.0, "states_at_fermi_level_per_eV_per_atom": 0.38, "unenhanced_sommerfeld_coefficient_mJ_per_K2_per_mol_of_atoms": 0.9, "density_g_per_cm3": 12.57, "volume_Å3_per_atom": 20.97, "magnetic_order": "none", "formation_energy_with_spin_orbit_eV_per_atom": -0.526, "band_gap_with_spin_orbit_eV": 0.0, "states_at_fermi_level_with_spin_orbit_per_eV_per_atom": 0.39, "dimensions_of_bonding": 3, "is_polar": false, "nearest_neighbours_Å": {"Cu–Au": 2.48, "La–Au": 3.16}, "neighbours": {"La": "12 Au at 3.16 to 3.57 Å and 3 Cu (1 at 3.19 and 2 at 3.35 Å)", "Cu": "5 Au (1 at 2.48 and 4 at 2.56 Å) and 3 La (1 at 3.19 and 2 at 3.35 Å)", "Au1": "1 Cu at 2.48 Å, 4 Au at 2.82 Å and 4 La (2 at 3.16 and 2 at 3.35 Å)", "Au2": "2 Cu at 2.56 Å (85° apart), 5 Au (2 at 2.82, 1 at 2.86 and 2 at 3.00 Å) and 4 La (2 at 3.37 and 2 at 3.57 Å)"}, "shortest_distances_of_other_pairs_Å": {"Cu–Cu": 3.45}, "lowest_mixture_of_other_formulas": [{"formula": "LaAu3", "space_group": "P2_1/m", "share_of_atoms": 0.8, "formation_energy_eV_per_atom": -0.774, "structure_is_from": "our own calculations"}, {"formula": "Cu", "share_of_atoms": 0.2}], "energy_above_that_mixture_meV_per_atom": 100}, "notes_on_the_results": {"notes": ["No lower state came from starting with parallel or opposed spins."]}, "run_times": {"relaxation_and_ground_state": ["The learned potential PET-MAD, first guess at the structure, which DFT may not use (10 atoms): 16 s on 4 vCPUs (Intel Xeon).", "r²SCAN single point, 9 runs (10 atoms): from 15 s (144 k-points, light settings) to 37 s (448 k-points) on 4 vCPUs (Intel Xeon), summing to 3.5 min.", "r²SCAN single point, 4 runs (20 atoms, spin-polarised, light settings): from 10 s (72 k-points) to 49 s (108 k-points) on 16 vCPUs, summing to 90 s.", "r²SCAN relaxation, 2 runs (10 atoms): 16 s (180 k-points, 6 steps) and 17 s (448 k-points, 5 steps) on 16 vCPUs.", "r²SCAN single point with band energies (10 atoms, 240 k-points, bands at 211 k-points): 21 s on 16 vCPUs (AMD EPYC).", "r²SCAN single point with density of states (10 atoms, 105 k-points, 840-point k-mesh for the density of states): 16 s on 16 vCPUs (Intel Xeon).", "r²SCAN+SOC single point with density of states (10 atoms, 105 k-points, 840-point k-mesh for the density of states): 41 s on 16 vCPUs (Intel Xeon).", "Together these used 69 vCPU-minutes."]}}